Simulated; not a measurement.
{"step": "H in the O vacancy → the vacancy + H on a nearby anion, in a cell of charge +1", "site": "a vacancy of O", "place": "5.0 Å into the amorphous Al₂O₃ from interface 1, amorphous HfO₂ under amorphous Al₂O₃", "stack": "amorphous HfO₂ on amorphous Al₂O₃", "series": ["the reactions of one O vacancy (at O63, a vacancy of O) in a stack of amorphous HfO₂ on amorphous Al₂O₃, by the reagent", "the step H in the O vacancy → the vacancy + H on a nearby anion, in a cell of charge +1, at the O vacancy of amorphous Al₂O₃ in a stack of amorphous HfO₂ on amorphous Al₂O₃, by its depth at interface 1, amorphous HfO₂ under amorphous Al₂O₃"], "model": "The clean cell has 250 atoms and is 11.0 × 11.0 Å in the plane. It repeats 12 Å of amorphous HfO₂ and 11 Å of amorphous Al₂O₃, with no vacuum. The periodic stack has 12 Å of amorphous HfO₂ and 11 Å of amorphous Al₂O₃, with two abrupt interfaces and no hydrogen. Both glasses were melted and quenched together, with walls to keep their cations from mixing, on the learned potential NEP89, and then annealed on the learned potential PET-MAD, while a restraint kept the layers from polarising along the normal. This one was chosen from 8 that r²SCAN relaxed, by their energies, gaps, built-in fields and odd coordinations. r²SCAN aged it by keeping whichever of 210 local disturbances lowered it, and relaxed its atoms and its period at a fixed area. It is one model of many possible local structures.", "method": "Plane-wave PAW DFT in our DFT code, with waves that fade out about a cutoff of 510 eV and end at 561, the one k-point (¼, ¼, ¼) and 0.01 eV of Gaussian smearing. A model of springs sketched routes for this step, with its possible partners and the sides from which they meet. A learned potential followed those, and proposed 4 routes. The meta-GGA r²SCAN took a single point at each one's top, and relaxed the ends of each, with all atoms free in a fixed lattice. It ran a climbing-image nudged elastic band of five inner images on 1 of them. The screened hybrid HSE06 then relaxed that route's ends and band again. The values in the double range-separated hybrid HISS are single points on HSE06's structures. A charge's periodic images are removed by this study's own solution of Komsa and Pasquarello's model for layered dielectrics. A band edge is the bulk's in the same functional, lined up by the potential in its layer. Every functional's start, top and end were solved with a search for lower electronic states. This is one step at one site of one model, and another mechanism can be lower. The energies have no vibrations, tunnelling or temperature.", "known_errors": "Against 10 measured activation energies of H₂'s reaction with dangling bonds and of the H's loss, with zero-point terms, HSE06 was 0.35 eV off on average (16% of their size). That missed our marks, but beat predicting no change between like cases. The others' mean misses were: HISS 0.36 eV (17%), r²SCAN 0.39 eV (18%). At the Si and Ge of a channel, its barriers counted from H₂ in the gas were on average 0.33 eV too low (21%), and its energies to free an H atom 0.48 eV too high (18%). Some of the measured barriers count from H₂ dissolved in the oxide, which could move that first error by 0.1 eV (6%) either way. Those are all in Si, SiGe, SiC or SiO₂, and no other material's, passivant's or step's energy was checked. In 162 cases drawn at random, a wider search from another seed found a top over 0.1 eV lower in r²SCAN for 11, by up to 1.05 eV (65% of its barrier). In 124 cases, VASP's r²SCAN barrier on the same structures differed by 0.01 eV on average (0.9%).", "notes": ["In r²SCAN the end lies under 0.03 eV below the top, and so is hardly a minimum.", "In r²SCAN another route's end, with the products placed otherwise, lies 0.61 eV under this one's, so the barrier from there is that much higher."], "conventions": "The reaction energy is the end's less the start's. Each is this route's own local minimum, with the reactants or the products side by side, and their lowest form can lie well under it. Atoms keep their numbers in the clean stack, but for added ones and the site's own H, which follow those, and z runs across the layers. Each near atom is given in one periodic image, so a bond may cross the cell's edge. An IAO charge is an atom's charge in our DFT code's intrinsic atomic orbitals. This thin cell's gap is wider than the bulk's, so it can hold a carrier on atoms that it would leave in a thick layer.", "bonds_in_HSE06": {"broken": ["Al124–O232", "Al133–O195", "Al140–H251"], "formed": ["Al133–O232", "O195–H251"]}, "barrier_eV": {"HSE06": 2.83, "HISS": 3.13, "r²SCAN": 2.92}, "reverse_barrier_eV": {"HSE06": 0.11, "HISS": 0.14, "r²SCAN": 0.04}, "reaction_energy_eV": {"HSE06": 2.72, "HISS": 2.99, "r²SCAN": 2.88}, "agreement_of_the_functionals": {"spread_of_the_barrier": "0.30 eV, or 11% of HSE06's barrier", "all_give_the_reaction_energy_one_sign": true}, "paths": {"HSE06": {"distance_along_it_angstrom": [0.0, 0.5, 1.12, 1.72, 2.03, 2.41, 2.81], "uncorrected_energy_eV": [0.0, 0.17, 1.42, 2.82, 2.78, 2.75, 2.73], "lengths_angstrom": {"Al124–O232": [1.96, 1.97, 1.99, 2.02, 2.09, 2.34, 2.65], "Al128–H251": [1.91, 1.89, 1.84, 1.95, 2.03, 2.04, 2.05], "Al133–O195": [1.84, 1.83, 1.87, 1.97, 2.09, 2.29, 2.48], "Al133–O232": [2.68, 2.64, 2.54, 2.41, 2.21, 1.98, 1.88], "Al140–H251": [1.73, 1.77, 2.14, 2.54, 2.7, 2.74, 2.79], "O195–H251": [2.61, 2.44, 1.86, 1.16, 1.04, 1.02, 1.01]}}, "r²SCAN": {"distance_along_it_angstrom": [0.0, 0.43, 0.88, 1.42, 1.88, 2.39, 2.63], "uncorrected_energy_eV": [0.0, 0.08, 0.63, 2.14, 2.92, 2.9, 2.89], "lengths_angstrom": {"Al124–O232": [1.97, 1.98, 2.01, 2.05, 2.08, 2.41, 2.61], "Al128–H251": [1.9, 1.9, 1.85, 1.84, 1.96, 2.01, 2.02], "Al133–O195": [1.84, 1.84, 1.86, 1.93, 2.03, 2.29, 2.4], "Al133–O232": [2.67, 2.61, 2.52, 2.4, 2.27, 1.97, 1.9], "Al140–H251": [1.73, 1.74, 1.94, 2.31, 2.62, 2.73, 2.77], "O195–H251": [2.61, 2.54, 2.2, 1.64, 1.12, 1.04, 1.03]}}}, "hydrogen's_vibrations_in_r²SCAN": {"moving_atoms_with_all_others_held": ["H251"], "harmonic_modes_per_cm": {"start": [928, 1020, 1444], "top": [966, 1111, 1477], "end": [960, 1331, 2411]}, "note": "The top's unstable mode needs atoms that are held here, so it isn't among these, and the top's zero-point term keeps a mode too many.", "zero_point_energy_to_add_eV": {"barrier": {"H": 0.01, "D": 0.007}, "reverse_barrier": {"H": -0.071, "D": -0.05}, "reaction_energy": {"H": 0.081, "D": 0.057}}}, "rates": {"about": "Estimates as (kT/h) exp(−barrier/kT), with any zero-point term above, and with no entropy or tunnelling. They are for atoms that already lie as at that end, so the supply of a reactant isn't in them. A barrier under 0.15 eV has none, nor has a path with no top between its ends, or an end that is held or that lies over a dip. The isotope ratio is from the harmonic partition functions of the modes above. An error of 0.1 eV is a factor of 18 at 125 °C, and of 6 at 400 °C.", "forward at 125 °C": {"log10_per_second": {"HSE06": -23.0, "HISS": -26.8, "r²SCAN": -24.2}, "spread_in_decades": 3.8, "rate_over_that_with_D_for_every_moving_H": 0.9}, "forward at 400 °C": {"log10_per_second": {"HSE06": -8.1, "HISS": -10.4, "r²SCAN": -8.8}, "spread_in_decades": 2.3, "rate_over_that_with_D_for_every_moving_H": 1.0}}, "electrons_in_HSE06": {"gap of amorphous HfO₂, eV": 5.55, "start": {"iao_charges": {"H251": -0.26, "Al140": 1.3, "Al160": 1.33, "Al128": 1.23, "O195": -0.87}}, "top": {"iao_charges": {"H251": 0.22, "Al140": 1.06, "Al160": 1.22, "Al128": 1.05, "O195": -0.78}, "localised orbitals over the valence edge of amorphous HfO₂": [{"eV": 1.52, "spin": "both", "filling": 1.0, "largest_shares": {"H251": 0.24, "Al140": 0.18, "O195": 0.11, "Al128": 0.1}}]}, "end": {"iao_charges": {"H251": 0.31, "Al140": 1.0, "Al160": 1.22, "Al128": 0.98, "O195": -0.75}, "localised orbitals over the valence edge of amorphous HfO₂": [{"eV": 1.73, "spin": "both", "filling": 1.0, "largest_shares": {"Al140": 0.24, "H251": 0.16, "Al128": 0.14, "Al160": 0.07}}]}}, "ends_in_HSE06": {"start": [{"atom": "H251", "bonds_angstrom": {"Al140": 1.729, "Al128": 1.906}, "bond_angles_degrees": [129.4]}, {"atom": "Al140", "bonds_angstrom": {"O228": 1.719, "O116": 1.722, "H251": 1.729, "O78": 1.827}, "bond_angles_degrees": [94.2, 101.0, 101.2, 108.3, 114.3, 137.9]}, {"atom": "Al160", "bonds_angstrom": {"O183": 1.747, "O45": 1.771, "O223": 1.782, "O200": 1.818}, "bond_angles_degrees": [85.6, 87.1, 99.0, 102.6, 127.7, 163.9]}, {"atom": "Al128", "bonds_angstrom": {"O176": 1.794, "O55": 1.801, "O240": 1.846, "H251": 1.906, "O241": 1.964}}, {"atom": "O195", "bonds_angstrom": {"Al133": 1.841, "Al153": 1.849, "Al125": 1.923}, "bond_angles_degrees": [97.0, 126.7, 131.1]}], "end": [{"atom": "H251", "bonds_angstrom": {"O195": 1.006}}, {"atom": "Al140", "bonds_angstrom": {"O116": 1.759, "O228": 1.76, "O78": 1.89}, "bond_angles_degrees": [93.7, 95.8, 132.9]}, {"atom": "Al160", "bonds_angstrom": {"O183": 1.765, "O45": 1.801, "O223": 1.817, "O200": 1.872}, "bond_angles_degrees": [83.0, 84.3, 93.6, 98.7, 120.6, 176.3]}, {"atom": "Al128", "bonds_angstrom": {"O240": 1.8, "O55": 1.841, "O176": 1.873, "O241": 1.998}, "bond_angles_degrees": [77.2, 83.7, 96.7, 104.2, 117.0, 136.3]}, {"atom": "O195", "bonds_angstrom": {"H251": 1.006, "Al153": 1.877, "Al125": 2.011}, "bond_angles_degrees": [88.9, 96.8, 115.1]}]}, "near_atoms_in_HSE06_angstrom": {"start": {"H251": [-0.59, -1.14, -0.41], "O195": [0.71, 0.93, 0.5], "Al128": [1.13, -1.39, 0.35], "Al153": [-1.03, 1.46, 0.87], "Al133": [1.62, 1.18, -1.08], "O176": [1.87, -0.88, -1.2], "O55": [0.92, -1.04, 2.11], "Al140": [-1.16, -1.54, -1.99], "O191": [0.18, 1.19, -2.23], "O45": [-1.28, 0.42, 2.25], "O119": [-2.29, 1.11, -0.29], "Al160": [-1.85, -1.2, 1.83], "Al125": [1.32, 0.87, 2.32], "O116": [-2.18, -0.26, -2.54], "O240": [0.7, -3.18, 0.29], "O228": [0.06, -1.52, -3.2], "O241": [2.98, -1.62, 0.99], "O211": [-1.13, 3.17, 1.04], "O223": [-3.44, -0.88, 1.11], "O183": [-2.0, -2.8, 1.13], "O209": [0.96, 2.77, 2.47], "Al124": [1.84, -1.56, -3.03], "O78": [-1.29, -3.32, -1.64], "Al163": [3.7, -0.87, -0.54], "Al165": [-1.0, -3.76, 0.11], "Al171": [2.22, -2.24, 2.63], "O232": [2.53, 0.24, -3.41]}, "top, those over 0.1 Å from the start": {"H251": [0.0, 0.0, 0.0], "O195": [0.55, 0.96, 0.35], "Al128": [1.15, -1.55, 0.32], "Al153": [-1.17, 1.53, 0.93], "Al133": [1.69, 1.16, -1.24], "Al140": [-1.07, -1.43, -1.81], "O119": [-2.38, 1.2, -0.28], "Al160": [-1.7, -1.21, 1.7], "O240": [0.73, -3.29, 0.33], "O211": [-1.2, 3.22, 1.1], "O232": [2.5, 0.32, -3.35]}, "end, those over 0.1 Å from the start": {"H251": [0.17, 0.24, 0.03], "O195": [0.54, 1.08, 0.45], "Al128": [1.12, -1.57, 0.24], "Al153": [-1.21, 1.54, 0.98], "Al133": [1.93, 1.17, -1.6], "O176": [1.96, -0.93, -1.31], "O55": [0.95, -1.02, 1.99], "Al140": [-1.12, -1.48, -1.75], "O119": [-2.38, 1.18, -0.26], "Al160": [-1.68, -1.24, 1.7], "O240": [0.74, -3.33, 0.29], "O228": [-0.03, -1.59, -3.13], "O241": [2.99, -1.71, 0.93], "O211": [-1.23, 3.22, 1.16], "O223": [-3.35, -0.93, 1.05], "O183": [-1.99, -2.91, 1.21], "Al124": [1.72, -1.77, -2.96], "O232": [2.54, 0.72, -3.31]}}, "run_times": ["r²SCAN relaxation in our DFT code (250 atoms): 68 s on 16 vCPUs (AMD EPYC).", "r²SCAN single point with a search for lower states in our DFT code, 4 runs (250 atoms): 233 to 540 s each on 16 vCPUs (AMD EPYC).", "sketches of the reaction's routes from a model of springs: 4 s on 2 vCPUs (Intel Xeon).", "searches for saddles and their ends with a learned potential, and not DFT (250 atoms): 34 s on one shared H100.", "r²SCAN single point in our DFT code, 4 runs (250 atoms): 43 to 78 s each on 16 vCPUs (AMD EPYC, Intel Xeon).", "r²SCAN relaxation of a reaction's end in our DFT code, 8 runs (250 atoms): 143 to 299 s each on 16 vCPUs (AMD EPYC, Intel Xeon).", "r²SCAN elastic band in our DFT code (250 atoms): 4,407 s on 16 vCPUs (Intel Xeon).", "HSE06 relaxation in our DFT code (250 atoms): 497 s on 16 vCPUs (AMD EPYC).", "HSE06 single point with a search for lower states in our DFT code (250 atoms): 50 s on one H200.", "HSE06 relaxation of a reaction's end in our DFT code, 2 runs (250 atoms): 874 to 914 s each on 16 vCPUs (AMD EPYC, Intel Xeon).", "HSE06 elastic band in our DFT code (250 atoms): 4,834 s on 32 vCPUs (AMD EPYC 9755).", "HSE06 single point with a search for lower states in our DFT code, 3 runs (250 atoms): 1,781 to 2,550 s each on 32 vCPUs (AMD EPYC 9755, Intel Xeon).", "HISS single point with a search for lower states in our DFT code, 3 runs (250 atoms): 1,452 to 2,936 s each on 32 vCPUs (Intel Xeon).", "HISS single point with a search for lower states in our DFT code (250 atoms): 88 s on one H200.", "r²SCAN displacements of hydrogen in our DFT code, 3 runs (250 atoms): 197 to 316 s each on 16 vCPUs (AMD EPYC, Intel Xeon 6975P-C)."]}